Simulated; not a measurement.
{"formula": "CaMgZnF6", "space_group": "P-31c", "property": "spin–orbit splittings at the band edges", "method": {"name": "r²SCAN with spin–orbit coupling", "program": "dft", "known_error": "In our tests on 11 semiconductors with no atom heavier than tellurium, r²SCAN's split-off energies were typically 5% under the measured ones (in Carrier and Wei, arXiv:cond-mat/0403409), while its gaps are usually too narrow, and its spin splittings have had only one test against measurement (Sakano et al., arXiv:1205.3005)."}, "notes": ["The bands, and so the gap, were made self-consistent with spin–orbit coupling, with no atom moved.", "The crystal has an inversion, which with time reversal keeps every level twofold, so no band's spins are split.", "The remaining notes are on the crystal's structure and ground state.", "The gap of a halide in r²SCAN is typically 25 to 35% too narrow, by our tests."], "structure": {"cell": {"a": 5.21, "c": 9.728}, "sites": [["Ca", "2b", 0, 0, 0], ["Mg", "2c", "1/3", "2/3", 0.25], ["Zn", "2d", "2/3", "1/3", 0.25], ["F", "12i", 0.0066, 0.3568, 0.1385]], "relaxed_in": "r²SCAN", "starting_structure": "a calculated one from the Alexandria database"}, "values": {"r²SCAN_gap_without_the_coupling_eV": 6.35, "r²SCAN_gap_with_the_coupling_eV": 6.34, "valence_top_at": "H", "conduction_bottom_at": "Γ", "valence_spin_splitting_meV": 0, "valence_spin_splitting_coefficient_α_eV_Å": 0, "conduction_spin_splitting_meV": 0, "conduction_spin_splitting_coefficient_α_eV_Å": 0}, "ground_state": {"method": "r²SCAN", "program": "dft", "energy_above_hull_meV_per_atom": 21, "magnetic_order": "none"}, "notes_on_the_results": {"notes": ["Without the coupling, neither edge is a threefold level that lies clear of the other bands, so no split-off energy is given."]}, "run_times": {"this_property": ["r²SCAN+SOC single point with band energies (18 atoms, 48 k-points, with a search for the band edges over many further k-points): 13 s on 16 vCPUs (AMD EPYC)."]}}